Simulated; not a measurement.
{"formula": "Hf4AlC2Bi", "space_group": "P-6m2", "property": "Bader charges", "method": {"name": "r²SCAN, with Bader's analysis of the density", "program": "our DFT code", "known_error": "In our tests on over 100 crystals, our DFT code's and VASP's mean charges of an element differed by 0.01 e in the median, and by about 0.3 e at most, in perchlorates, where our DFT code's match a calculation with all the electrons."}, "notes": ["Sites are numbered by element in the order of the structure's list, and are given only where an element's atoms differ by 0.05 e or more.", "A Bader charge is not an oxidation state: in a salt it's usually smaller, and in an alloy it also counts how the atoms share the space.", "Our own script averages the atoms' charges, and gives any maximum of the density on a bond between two like atoms of a non-metal or metalloid to those atoms.", "Electrons between the atoms, as in an electride, count as an atom's unless the density has a maximum there.", "The values leave out spin–orbit coupling."], "structure": {"cell": {"a": 3.342, "c": 14.312}, "sites": [["Hf", "2g", 0, 0, 0.3305], ["Hf", "2h", "1/3", "2/3", 0.1607], ["Al", "1a", 0, 0, 0], ["C", "2i", "2/3", "1/3", 0.2475], ["Bi", "1d", "1/3", "2/3", 0.5]], "relaxed_in": "r²SCAN", "starting_structure": "a calculated one from the Open Quantum Materials Database"}, "values": {"mean_charges_e": {"Hf": 1.59, "Al": -0.9, "C": -2.28, "Bi": -0.91}, "charges_of_unlike_sites_e": {"Hf1": 1.63, "Hf2": 1.56}, "mean_basin_volumes_Å3": {"Hf": 14.2, "Al": 24.8, "C": 14.3, "Bi": 28.4}}, "ground_state": {"method": "r²SCAN", "program": "our DFT code", "energy_above_hull_meV_per_atom": 50, "magnetic_order": "none"}, "run_times": {"this_property": ["Our DFT code, r²SCAN single point with Bader charges (8 atoms, 900 k-points): 46 s on 4 vCPUs (AMD EPYC)."]}}